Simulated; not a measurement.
{"series": "Selective deposition: a molecule's loss from a layer of each inhibitor on β-Si₃N₄(0001) with 6.0 OH and 6.0 NH per nm², by H₂ [hydrogen]", "what_changes": "the inhibitor", "about": "These values are gathered from the members' own records, and the series may have further members that aren't given here. A pair of members is compared in the methods that have both. The methods disagree on it if two put it in opposite orders, each by more than any stated margin, and it's otherwise too close to tell if one is within that margin. Signs are counted likewise. A percentage is null where the mean size is within the margin. Agreement between methods doesn't show that they're right.", "quantities": [{"quantity": "the energy of the fastest reaction's top, from the reactants, in eV", "methods_and_checks": ["Each member is the first loss from one small, full layer, of a molecule from its better-held half (or of the nearest pairs, for a disulfide). A molecule's going back as it came is left out of the losses by heat. Which sorts were searched depends on what lies near those molecules, such as a proton of the face's, so a difference between members may be their packings' doing. A lower path, or another reaction altogether, may exist. Plane-wave PAW DFT on slabs in the DFT code. Learned potentials proposed the structures, r²SCAN+rVV10 converged them, and any other method is a single point on those. Energies have no zero-point terms. The fastest of the searched reactions is taken for each member, by transition-state theory at 250 °C and 10 Pa, so its sort can change along the series. No rate can exceed the gas's collisions with a site. A star marks what is bound to the surface, and an amorphous face is one small patch, whose sites may not be typical. A product can fall back until its by-product leaves, or until a further step uses it up, which is assumed to take a second. An H atom that splits off an arriving molecule on a metal is assumed not to return. This method's transition states missed our check against measurements: r²SCAN+rVV10 put 18 of 19, mostly of small molecules on silicon and metals, lower against the gas than experiments do, and was off by 0.38 eV on average (76% of their mean size, or 3.7 decades in a rate at 250 °C), and rev-vdW-DF2 by 0.30 eV (59%). A second check judged r²SCAN+rVV10's mean errors by pass marks that we fixed beforehand. Its measurements are mostly of small molecules, and its desorptions mostly of weakly bound ones, near 200 K. The 55 free-energy barriers to desorption from metals were 22% off, mostly too high, which passes, but is no better than guessing one value for all (rev-vdW-DF2 was 30% off, mostly too low, and misses). Without Au and Ag r²SCAN+rVV10's error is 32%, which would miss. The 31 on bare oxides and graphite were 18% off, which passes (rev-vdW-DF2 was 29% off, and misses). The 20 prefactors of desorption were 1.5 decades off, mostly too high, which only just passes, but is no better than guessing one value for all. The 16 free-energy barriers to a first reaction on metals were 26% off, mostly too low, which misses (rev-vdW-DF2 was 26% off, mostly too low, and misses). The 14 free-energy barriers to a layer's decomposition on metals were 51% off, mostly too high, which misses, and is no better than guessing one value for all (rev-vdW-DF2 was 50% off, and misses). The worst was four times too high, in a perfect layer that left its fragments no free site, and 3 more layers gave no value. The 10 chances that a precursor reacts at a collision were 4.2 decades off, too high in 8, which misses, and is no better than guessing one value for all (rev-vdW-DF2 was 4.0 decades off, too high in 8, and misses). About half of those references are our estimates from the dose that saturates a face, whereas the calculation is for its best site. The 12 chances that H₂ or CH₄ reacts at a collision with a metal were 1.6 decades off, too high in 12, which passes (rev-vdW-DF2 was 1.0 decades off, too high in 10, and passes). The 43 full layers' densities were 27% off, which misses. On metals the outcome was right for 42 of 43 molecules that react on heating, and 18 of 27 that leave whole, which misses. Another 5 of its slowest cases hadn't ended. No rate was checked for a precursor of Mo, Ru or Hf, on a native oxide, or for any precursor on a layer. These are calculated steps on ideal slabs, and no forecast of whether or where a film grows, even where the methods agree. A rule that we built on such steps called 22 of 50 published cases of selective deposition rightly (44%), where always saying “no selectivity” gets 25."], "members": [{"member": "SiMe₂(NMe₂)₂ [bis(dimethylamino)dimethylsilane]", "note": "C₄H₁₂NSi* + H₂ → C₄H₁₃NSi + H*.", "r²SCAN+rVV10": 2.55, "rev-vdW-DF2": 2.5, "optB88-vdW": 2.58, "HSE06-D3(BJ)": 2.54, "ωB97M-V": 2.66}, {"member": "SiMe₃(NMe₂) [(dimethylamino)trimethylsilane]", "note": "C₃H₉Si* + H₂ → C₃H₁₀Si + H*.", "r²SCAN+rVV10": 2.6, "rev-vdW-DF2": 2.52, "optB88-vdW": 2.59, "HSE06-D3(BJ)": 2.61, "ωB97M-V": 2.74}], "agreement": {"margin": 0.03, "all methods": {"on_each_member's_sign": {"agree": 2, "disagree": 0}, "on_each_pair's_order": {"agree": 0, "disagree": 0, "too_close_to_tell": 1}}, "rev-vdW-DF2 against r²SCAN+rVV10": {"on_each_member's_sign": {"agree": 2, "disagree": 0}, "on_each_pair's_order": {"agree": 0, "disagree": 0, "too_close_to_tell": 1}, "mean_difference": -0.065, "mean_absolute_difference_as_percent_of_the_mean_size": 2.5, "mean_absolute_difference_in_changes_between_members_as_percent_of_their_mean_size": 60.0}, "optB88-vdW against r²SCAN+rVV10": {"on_each_member's_sign": {"agree": 2, "disagree": 0}, "on_each_pair's_order": {"agree": 0, "disagree": 0, "too_close_to_tell": 1}, "mean_difference": 0.01, "mean_absolute_difference_as_percent_of_the_mean_size": 0.8, "mean_absolute_difference_in_changes_between_members_as_percent_of_their_mean_size": 80.0}, "HSE06-D3(BJ) against r²SCAN+rVV10": {"on_each_member's_sign": {"agree": 2, "disagree": 0}, "on_each_pair's_order": {"agree": 1, "disagree": 0}, "mean_difference": 0.0, "mean_absolute_difference_as_percent_of_the_mean_size": 0.4, "mean_absolute_difference_in_changes_between_members_as_percent_of_their_mean_size": 40.0}, "ωB97M-V against r²SCAN+rVV10": {"on_each_member's_sign": {"agree": 2, "disagree": 0}, "on_each_pair's_order": {"agree": 1, "disagree": 0}, "mean_difference": 0.125, "mean_absolute_difference_as_percent_of_the_mean_size": 4.9, "mean_absolute_difference_in_changes_between_members_as_percent_of_their_mean_size": 60.0}}}, {"quantity": "the fastest reaction's barrier from the bound molecule, in eV", "methods_and_checks": ["Each member is the first loss from one small, full layer, of a molecule from its better-held half (or of the nearest pairs, for a disulfide). A molecule's going back as it came is left out of the losses by heat. Which sorts were searched depends on what lies near those molecules, such as a proton of the face's, so a difference between members may be their packings' doing. A lower path, or another reaction altogether, may exist. Plane-wave PAW DFT on slabs in the DFT code. Learned potentials proposed the structures, r²SCAN+rVV10 converged them, and any other method is a single point on those. Energies have no zero-point terms. The fastest of the searched reactions is taken for each member, by transition-state theory at 250 °C and 10 Pa, so its sort can change along the series. No rate can exceed the gas's collisions with a site. A star marks what is bound to the surface, and an amorphous face is one small patch, whose sites may not be typical. A product can fall back until its by-product leaves, or until a further step uses it up, which is assumed to take a second. An H atom that splits off an arriving molecule on a metal is assumed not to return. This method's transition states missed our check against measurements: r²SCAN+rVV10 put 18 of 19, mostly of small molecules on silicon and metals, lower against the gas than experiments do, and was off by 0.38 eV on average (76% of their mean size, or 3.7 decades in a rate at 250 °C), and rev-vdW-DF2 by 0.30 eV (59%). A second check judged r²SCAN+rVV10's mean errors by pass marks that we fixed beforehand. Its measurements are mostly of small molecules, and its desorptions mostly of weakly bound ones, near 200 K. The 55 free-energy barriers to desorption from metals were 22% off, mostly too high, which passes, but is no better than guessing one value for all (rev-vdW-DF2 was 30% off, mostly too low, and misses). Without Au and Ag r²SCAN+rVV10's error is 32%, which would miss. The 31 on bare oxides and graphite were 18% off, which passes (rev-vdW-DF2 was 29% off, and misses). The 20 prefactors of desorption were 1.5 decades off, mostly too high, which only just passes, but is no better than guessing one value for all. The 16 free-energy barriers to a first reaction on metals were 26% off, mostly too low, which misses (rev-vdW-DF2 was 26% off, mostly too low, and misses). The 14 free-energy barriers to a layer's decomposition on metals were 51% off, mostly too high, which misses, and is no better than guessing one value for all (rev-vdW-DF2 was 50% off, and misses). The worst was four times too high, in a perfect layer that left its fragments no free site, and 3 more layers gave no value. The 10 chances that a precursor reacts at a collision were 4.2 decades off, too high in 8, which misses, and is no better than guessing one value for all (rev-vdW-DF2 was 4.0 decades off, too high in 8, and misses). About half of those references are our estimates from the dose that saturates a face, whereas the calculation is for its best site. The 12 chances that H₂ or CH₄ reacts at a collision with a metal were 1.6 decades off, too high in 12, which passes (rev-vdW-DF2 was 1.0 decades off, too high in 10, and passes). The 43 full layers' densities were 27% off, which misses. On metals the outcome was right for 42 of 43 molecules that react on heating, and 18 of 27 that leave whole, which misses. Another 5 of its slowest cases hadn't ended. No rate was checked for a precursor of Mo, Ru or Hf, on a native oxide, or for any precursor on a layer. These are calculated steps on ideal slabs, and no forecast of whether or where a film grows, even where the methods agree. A rule that we built on such steps called 22 of 50 published cases of selective deposition rightly (44%), where always saying “no selectivity” gets 25."], "members": [{"member": "SiMe₂(NMe₂)₂ [bis(dimethylamino)dimethylsilane]", "note": "C₄H₁₂NSi* + H₂ → C₄H₁₃NSi + H*.", "r²SCAN+rVV10": 2.57, "rev-vdW-DF2": 2.55, "optB88-vdW": 2.64, "HSE06-D3(BJ)": 2.59, "ωB97M-V": 2.7}, {"member": "SiMe₃(NMe₂) [(dimethylamino)trimethylsilane]", "note": "C₃H₉Si* + H₂ → C₃H₁₀Si + H*.", "r²SCAN+rVV10": 2.62, "rev-vdW-DF2": 2.55, "optB88-vdW": 2.64, "HSE06-D3(BJ)": 2.65, "ωB97M-V": 2.78}], "agreement": {"margin": 0.03, "all methods": {"on_each_member's_sign": {"agree": 2, "disagree": 0}, "on_each_pair's_order": {"agree": 0, "disagree": 0, "too_close_to_tell": 1}}, "rev-vdW-DF2 against r²SCAN+rVV10": {"on_each_member's_sign": {"agree": 2, "disagree": 0}, "on_each_pair's_order": {"agree": 0, "disagree": 0, "too_close_to_tell": 1}, "mean_difference": -0.045, "mean_absolute_difference_as_percent_of_the_mean_size": 1.7, "mean_absolute_difference_in_changes_between_members_as_percent_of_their_mean_size": 100.0}, "optB88-vdW against r²SCAN+rVV10": {"on_each_member's_sign": {"agree": 2, "disagree": 0}, "on_each_pair's_order": {"agree": 0, "disagree": 0, "too_close_to_tell": 1}, "mean_difference": 0.045, "mean_absolute_difference_as_percent_of_the_mean_size": 1.7, "mean_absolute_difference_in_changes_between_members_as_percent_of_their_mean_size": 100.0}, "HSE06-D3(BJ) against r²SCAN+rVV10": {"on_each_member's_sign": {"agree": 2, "disagree": 0}, "on_each_pair's_order": {"agree": 1, "disagree": 0}, "mean_difference": 0.025, "mean_absolute_difference_as_percent_of_the_mean_size": 1.0, "mean_absolute_difference_in_changes_between_members_as_percent_of_their_mean_size": 20.0}, "ωB97M-V against r²SCAN+rVV10": {"on_each_member's_sign": {"agree": 2, "disagree": 0}, "on_each_pair's_order": {"agree": 1, "disagree": 0}, "mean_difference": 0.145, "mean_absolute_difference_as_percent_of_the_mean_size": 5.6, "mean_absolute_difference_in_changes_between_members_as_percent_of_their_mean_size": 60.0}}}, {"quantity": "the fastest reaction's effective free-energy barrier G at 250 °C and 10 Pa, in eV, such that its rate for a site is (kT/h) exp(−G/kT)", "methods_and_checks": ["Each member is the first loss from one small, full layer, of a molecule from its better-held half (or of the nearest pairs, for a disulfide). A molecule's going back as it came is left out of the losses by heat. Which sorts were searched depends on what lies near those molecules, such as a proton of the face's, so a difference between members may be their packings' doing. A lower path, or another reaction altogether, may exist. Plane-wave PAW DFT on slabs in the DFT code. Learned potentials proposed the structures, r²SCAN+rVV10 converged them, and any other method is a single point on those. Energies have no zero-point terms. The fastest of the searched reactions is taken for each member, by transition-state theory at 250 °C and 10 Pa, so its sort can change along the series. No rate can exceed the gas's collisions with a site. A star marks what is bound to the surface, and an amorphous face is one small patch, whose sites may not be typical. A product can fall back until its by-product leaves, or until a further step uses it up, which is assumed to take a second. An H atom that splits off an arriving molecule on a metal is assumed not to return. This method's transition states missed our check against measurements: r²SCAN+rVV10 put 18 of 19, mostly of small molecules on silicon and metals, lower against the gas than experiments do, and was off by 0.38 eV on average (76% of their mean size, or 3.7 decades in a rate at 250 °C), and rev-vdW-DF2 by 0.30 eV (59%). A second check judged r²SCAN+rVV10's mean errors by pass marks that we fixed beforehand. Its measurements are mostly of small molecules, and its desorptions mostly of weakly bound ones, near 200 K. The 55 free-energy barriers to desorption from metals were 22% off, mostly too high, which passes, but is no better than guessing one value for all (rev-vdW-DF2 was 30% off, mostly too low, and misses). Without Au and Ag r²SCAN+rVV10's error is 32%, which would miss. The 31 on bare oxides and graphite were 18% off, which passes (rev-vdW-DF2 was 29% off, and misses). The 20 prefactors of desorption were 1.5 decades off, mostly too high, which only just passes, but is no better than guessing one value for all. The 16 free-energy barriers to a first reaction on metals were 26% off, mostly too low, which misses (rev-vdW-DF2 was 26% off, mostly too low, and misses). The 14 free-energy barriers to a layer's decomposition on metals were 51% off, mostly too high, which misses, and is no better than guessing one value for all (rev-vdW-DF2 was 50% off, and misses). The worst was four times too high, in a perfect layer that left its fragments no free site, and 3 more layers gave no value. The 10 chances that a precursor reacts at a collision were 4.2 decades off, too high in 8, which misses, and is no better than guessing one value for all (rev-vdW-DF2 was 4.0 decades off, too high in 8, and misses). About half of those references are our estimates from the dose that saturates a face, whereas the calculation is for its best site. The 12 chances that H₂ or CH₄ reacts at a collision with a metal were 1.6 decades off, too high in 12, which passes (rev-vdW-DF2 was 1.0 decades off, too high in 10, and passes). The 43 full layers' densities were 27% off, which misses. On metals the outcome was right for 42 of 43 molecules that react on heating, and 18 of 27 that leave whole, which misses. Another 5 of its slowest cases hadn't ended. No rate was checked for a precursor of Mo, Ru or Hf, on a native oxide, or for any precursor on a layer. These are calculated steps on ideal slabs, and no forecast of whether or where a film grows, even where the methods agree. A rule that we built on such steps called 22 of 50 published cases of selective deposition rightly (44%), where always saying “no selectivity” gets 25."], "members": [{"member": "SiMe₂(NMe₂)₂ [bis(dimethylamino)dimethylsilane]", "note": "C₄H₁₂NSi* + H₂ → C₄H₁₃NSi + H*. In r²SCAN+rVV10 that rate is 10^-22.0 s⁻¹.", "r²SCAN+rVV10": 3.64, "rev-vdW-DF2": 3.59, "optB88-vdW": 3.67, "HSE06-D3(BJ)": 3.64, "ωB97M-V": 3.76}, {"member": "SiMe₃(NMe₂) [(dimethylamino)trimethylsilane]", "note": "C₃H₉Si* + H₂ → C₃H₁₀Si + H*. In r²SCAN+rVV10 that rate is 10^-22.7 s⁻¹.", "r²SCAN+rVV10": 3.71, "rev-vdW-DF2": 3.63, "optB88-vdW": 3.71, "HSE06-D3(BJ)": 3.72, "ωB97M-V": 3.86}], "agreement": {"margin": 0.05, "all methods": {"on_each_member's_sign": {"agree": 2, "disagree": 0}, "on_each_pair's_order": {"agree": 0, "disagree": 0, "too_close_to_tell": 1}}, "rev-vdW-DF2 against r²SCAN+rVV10": {"on_each_member's_sign": {"agree": 2, "disagree": 0}, "on_each_pair's_order": {"agree": 0, "disagree": 0, "too_close_to_tell": 1}, "mean_difference": -0.065, "mean_absolute_difference_as_percent_of_the_mean_size": 1.8, "mean_absolute_difference_in_changes_between_members_as_percent_of_their_mean_size": 42.9}, "optB88-vdW against r²SCAN+rVV10": {"on_each_member's_sign": {"agree": 2, "disagree": 0}, "on_each_pair's_order": {"agree": 0, "disagree": 0, "too_close_to_tell": 1}, "mean_difference": 0.015, "mean_absolute_difference_as_percent_of_the_mean_size": 0.4, "mean_absolute_difference_in_changes_between_members_as_percent_of_their_mean_size": 42.9}, "HSE06-D3(BJ) against r²SCAN+rVV10": {"on_each_member's_sign": {"agree": 2, "disagree": 0}, "on_each_pair's_order": {"agree": 1, "disagree": 0}, "mean_difference": 0.005, "mean_absolute_difference_as_percent_of_the_mean_size": 0.1, "mean_absolute_difference_in_changes_between_members_as_percent_of_their_mean_size": 14.3}, "ωB97M-V against r²SCAN+rVV10": {"on_each_member's_sign": {"agree": 2, "disagree": 0}, "on_each_pair's_order": {"agree": 1, "disagree": 0}, "mean_difference": 0.135, "mean_absolute_difference_as_percent_of_the_mean_size": 3.7, "mean_absolute_difference_in_changes_between_members_as_percent_of_their_mean_size": 42.9}}}]}